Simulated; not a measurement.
{"formula": "ScAl", "space_group": "Pm-3m", "property": "vacancy", "of": {"defect": "Sc vacancy", "charge": 0}, "method": {"name": "r²SCAN supercell, relaxed in a fixed cell", "program": "dft", "known_error": "In 25 pure metals the vacancy's energy was 0.3 eV from the measured one on average and up to 1.1 eV off; no alloy or metallic compound was checked, and of magnetic compounds only two oxides, whose O vacancies were 0.3 and 0.9 eV too high."}, "notes": ["It is in a supercell of 54 atoms that repeats every 10.1 Å.", "In the compound the chemical potential of Sc is at most its element's, and wherever it is lower, the vacancy costs less by as much.", "The remaining notes are on the crystal's structure and ground state.", "A real form can lie above another if it is made at high pressure or temperature. DFT can also misrank two forms, as r²SCAN puts rutile above anatase, and hcp Co above bcc."], "caution": "Some of these results are doubtful; see the notes after them.", "values": {"formation_energy_with_its_atom_put_in_its_element_eV": 1.37, "the_same_with_no_atom_moved_eV": 1.88, "element_as": "hcp Sc (space group P6_3/mmc, ferromagnetic in r²SCAN, unlike the real metal; the moments lower that metal by about 40 meV per Sc atom)", "change_of_net_moment_muB": 0.0}, "structure": {"cell": {"a": 3.37}, "sites": [["Sc", "1a", 0, 0, 0], ["Al", "1b", 0.5, 0.5, 0.5]], "relaxed_in": "r²SCAN", "starting_structure": "a calculated one from the Materials Project"}, "ground_state": {"method": "r²SCAN", "program": "dft", "energy_above_hull_meV_per_atom": 6, "magnetic_order": "none"}, "notes_on_the_results": {"notes": ["The energy with no atom moved is rough, since it adds the gain by relaxing as found on the relaxation's coarser k-points.", "Relaxing moves the nearest atoms: 8 Al by 0.30 Å inwards; 6 Sc by 0.07 Å outwards.", "The final run's finer k-points raised the vacancy's energy by 0.09 eV, which is included. A learned potential (PET-OMat) gave DFT its first guess, and found no other low minimum by pushing the atoms around this vacancy. From the undistorted crystal, DFT reached the same energy.", "The remaining notes are on the crystal's structure and ground state.", "The crystal lies 6 meV per atom above another structure of this formula, one from OQMD in space group Pbam."]}, "run_times": {"this_property": ["The learned potential PET-OMat, relaxations of a supercell with a vacancy (53 atoms, 1 defect position): 30 s on 16 vCPUs (AMD EPYC).", "r²SCAN relaxation in a fixed cell, 3 runs (3×3×3 k-mesh): from 15 s (53 atoms, 4 steps) to 18 s (53 atoms, 6 steps) on 16 vCPUs, summing to 50 s.", "r²SCAN single point, 6 runs (53 atoms): from 9 s (3×3×3 k-mesh) to 26 s (3×3×3 k-mesh, spin-polarised) on 16 vCPUs (AMD EPYC), summing to 2.0 min.", "r²SCAN single point, 2 runs (2 atoms): 3 s (9×9×9 k-mesh) and 5 s (3,456 k-points) on 4 vCPUs (AMD EPYC).", "Together these used 53 vCPU-minutes.", "Its runs, timed or not, include those on the perfect crystal, but not any shared ones behind its element's energy."]}}